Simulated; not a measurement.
{"material": "Pt(001) on TiO₂(110) (brookite structure)", "family": "metal films on oxides and halides", "design": {"metal": "Pt(001)", "substrate": "brookite-TiO2(110)"}, "interface": "Pt(001) on TiO₂(110) (brookite structure)", "metal_structure": "fcc", "model": "A clean film on a clean face, at 0 K. It is strained to a common cell with at least six of its atoms to a layer, and never to a smaller one or a multiple of that, even where the two lattices match, so it usually meets the face at many different sites. The work of adhesion is the work to part them, or twice the metal's surface energy if that is less. The contact angle follows from it by the Young–Dupré equation.", "method": "r²SCAN+rVV10 with PAW at 450 eV, in the DFT code. The learned potential PET-MAD searched for the face's reconstruction and the film's placing, and DFT relaxed the lowest that it found, with the ceramic's lower half held and the film's outer layers rigid. There is no dipole correction. Each material's crystal and surface energy, and an insulator's band edges, were calculated once beforehand, and aren't among this design's timed runs.", "check_against_measurements": {"summary": "The work of adhesion was compared with published wetting, mostly read at second hand (Harding 1970, Ogino 1973, Li 1992, Gladkikh 2015, and others). Nearly all is of liquid drops, whose works were divided by 0.78, the median ratio of the liquids' measured tensions to the calculated surface energies. On 46 pairs, changes were 0.73 J/m² off, against 0.84 for predicting none, but changes of substrate alone were no better than predicting none, and Fe, Co and Ni on silica came out about 1 J/m² too low. So the least change is supported only for a change of metal. A single contact angle, fitted to all pairs, does better, at 0.60. Pairs that reacted in the laboratory were left out, though some are allowed here, such as Ti on MgO. The angle was not scored, and the height and the barrier are unchecked. Three pairs that were found later, on Y₂O₃ and BaTiO₃, were missed by 0.4 to 0.6 J/m², and leave those figures nearly as they are. Only 16 of the listed crystals were compared, so the rest are unchecked, as are films of Sb, Bi and compounds.", "properties": {"work of adhesion": {"bar": "missed, with an error in a change of 0.73 J/m² where at most 0.45 was allowed, and 73% of signs right where 80% were needed", "least_change_taken_as_resolved": "0.8 J/m²"}}, "failed": {"a work of adhesion's change between two substrates": "an error in a change of 0.68 J/m², against a bar of 0.45 and 0.60 for predicting no change"}}, "known_limit": "The work to part is the strained film's, while the metal's surface energy is the unstrained one. The contact angle, the cap on the work of adhesion and any interface energy therefore mix the two, and may be biased where the strain changes the film's area by over 5%, as it does in this cell. The size of that bias wasn't calculated.", "warnings": ["A barrier below about 1 eV may be no barrier at all, since r²SCAN's Fermi level stops near its own conduction edge, which lies up to 0.8 eV below HSE06's.", "There is no Hubbard U, and no spin unless the metal is a magnet, so electrons that pass to the oxide's cations are poorly described."], "caution": "Some of these results are doubtful; see the notes after them.", "work_of_adhesion_J_per_m2": 1.07, "work_to_part_J_per_m2": 1.07, "work_to_part_before_sides_relax_J_per_m2": 1.75, "work_to_part_by_PET_MAD_J_per_m2": 0.67, "given_back_as_sides_relax_J_per_m2": {"film": 0.07, "ceramic": 0.61}, "contact_angle_degrees": 125, "metal_surface_energy_J_per_m2": 2.5, "ceramic_surface_energy_mean_of_both_faces_J_per_m2": 1.28, "first_layer_above_highest_ceramic_atom_angstrom": 2.02, "first_layer_to_nearest_ceramic_atom": {"Pt–Ti": {"least_angstrom": 2.8, "mean_angstrom": 3.06, "film_atoms": 8, "film_atoms_near_the_least": 6, "near_means_within_angstrom": 0.35}, "Pt–O": {"least_angstrom": 2.02, "mean_angstrom": 2.4, "film_atoms": 8, "film_atoms_near_the_least": 5, "near_means_within_angstrom": 0.35}}, "in_the_top_angstrom_of_a_cell_of_the_bare_face": "7 O and 2 Ti", "area_angstrom2": 57.2, "film_principal_strains": [-0.0195, -0.0541], "angle_as_laid_between_film_shortest_in_plane_bond_and_face_shortest_repeat_degrees": 0.0, "k_mesh": [5, 3, 1], "electron_barrier_with_HSE06_edges_eV": 0.89, "ceramic_HSE06_gap_on_its_mesh_eV": 3.87, "barrier_range_over_the_middle_atoms_eV": 1.59, "barrier_definition": "The bulk's HSE06 conduction edge, lined up on the electrostatic potential at the slab's middle atoms, less the slab's r²SCAN+rVV10 Fermi level. The range is the span of those atoms' line-ups. That span is between single sites of a thin, relaxed slab, and isn't the mean's error. In 173 test designs the innermost atoms alone moved the mean by at most about 0.25 eV.", "bulk_HSE06_and_r2SCAN_edges_seconds_on_16_CPUs": 169, "crystals": ["TiO₂ is indexed in Pbca, with a = 5.121 Å, b = 9.170 Å, c = 5.443 Å, as DFT relaxed it. It started from the Crystallography Open Database's entry 9009087, which PET-MAD relaxed first."], "structure_relaxed_by_PET_MAD": {"cell_angstrom": [[0.0, 5.443, 0.0], [-10.503, 0.0, 0.0], [0.0, 0.0, 26.979]], "elements": ["Ti", "O", "O", "O", "Ti", "O", "O", "Ti", "O", "O", "O", "Ti", "Ti", "O", "O", "O", "Ti", "O", "O", "Ti", "O", "O", "O", "Ti", "Ti", "O", "O", "O", "Ti", "O", "O", "Ti", "O", "O", "O", "Ti", "Ti", "O", "O", "O", "Ti", "O", "O", "Ti", "O", "O", "O", "Ti", "Pt", "Pt", "Pt", "Pt", "Pt", "Pt", "Pt", "Pt", "Pt", "Pt", "Pt", "Pt", "Pt", "Pt", "Pt", "Pt", "Pt", "Pt", "Pt", "Pt", "Pt", "Pt", "Pt", "Pt", "Pt", "Pt", "Pt", "Pt", "Pt", "Pt", "Pt", "Pt"], "positions_angstrom": [[-10.172, 2.935, 6.616], [-6.05, 1.974, 5.5], [-0.985, 3.722, 5.784], [-8.752, 4.314, 5.97], [-4.798, 0.796, 6.253], [-8.629, 1.864, 6.11], [-3.241, 5.202, 6.058], [-7.122, 3.183, 6.277], [-3.63, 2.246, 6.528], [-0.433, 0.994, 6.458], [-6.075, 4.71, 6.454], [-1.69, 5.083, 6.922], [-9.16, 0.308, 7.065], [-5.045, 0.899, 8.089], [-10.273, 4.433, 7.96], [-7.306, 3.223, 8.161], [-3.476, 2.324, 8.275], [-7.833, 0.509, 8.415], [-1.94, 3.429, 8.383], [-6.151, 4.905, 8.569], [-2.271, 0.665, 8.569], [-9.879, 2.006, 8.496], [-4.76, 3.627, 8.73], [-0.387, 3.238, 9.452], [-8.133, 2.206, 9.537], [-3.718, 1.875, 10.304], [-9.107, 3.466, 10.572], [-6.294, 4.734, 10.413], [-2.378, 0.531, 10.43], [-6.539, 2.008, 10.552], [-0.675, 4.915, 10.581], [-4.975, 3.172, 10.743], [-1.103, 2.18, 10.889], [-8.72, 1.021, 11.042], [-3.516, 4.604, 10.94], [-9.843, 5.125, 11.854], [-6.803, 0.411, 11.891], [-2.411, 0.709, 12.508], [-8.042, 4.528, 12.625], [-5.025, 3.426, 12.509], [-1.365, 2.168, 12.828], [-5.231, 0.596, 12.674], [-10.376, 3.624, 12.968], [-3.833, 4.818, 12.897], [-10.174, 1.102, 13.062], [-7.414, 1.85, 13.117], [-2.497, 3.49, 13.31], [-8.872, 2.563, 12.392], [-17.942, 7.456, 15.152], [-15.513, 6.12, 15.354], [-12.768, 6.21, 15.39], [-20.457, 6.186, 15.267], [-17.996, 10.175, 15.042], [-15.585, 8.848, 15.408], [-12.753, 8.938, 15.362], [-20.455, 8.925, 15.261], [-19.452, 7.681, 17.416], [-16.85, 7.553, 17.503], [-14.212, 7.547, 17.406], [-11.56, 7.583, 17.419], [-19.488, 4.96, 17.431], [-16.879, 4.837, 17.423], [-14.228, 4.828, 17.43], [-11.584, 4.847, 17.417], [-18.206, 6.234, 19.516], [-15.58, 6.234, 19.516], [-12.955, 6.234, 19.516], [-20.832, 6.234, 19.516], [-18.206, 8.956, 19.516], [-15.58, 8.956, 19.516], [-12.955, 8.956, 19.516], [-20.832, 8.956, 19.516], [-19.519, 7.595, 21.479], [-16.893, 7.595, 21.479], [-14.268, 7.595, 21.479], [-11.642, 7.595, 21.479], [-19.519, 4.873, 21.479], [-16.893, 4.873, 21.479], [-14.268, 4.873, 21.479], [-11.642, 4.873, 21.479]]}, "structure_relaxed_by_DFT": {"cell_angstrom": [[0.0, 5.443, 0.0], [-10.503, 0.0, 0.0], [0.0, 0.0, 26.979]], "elements": ["Ti", "O", "O", "O", "Ti", "O", "O", "Ti", "O", "O", "O", "Ti", "Ti", "O", "O", "O", "Ti", "O", "O", "Ti", "O", "O", "O", "Ti", "Ti", "O", "O", "O", "Ti", "O", "O", "Ti", "O", "O", "O", "Ti", "Ti", "O", "O", "O", "Ti", "O", "O", "Ti", "O", "O", "O", "Ti", "Pt", "Pt", "Pt", "Pt", "Pt", "Pt", "Pt", "Pt", "Pt", "Pt", "Pt", "Pt", "Pt", "Pt", "Pt", "Pt", "Pt", "Pt", "Pt", "Pt", "Pt", "Pt", "Pt", "Pt", "Pt", "Pt", "Pt", "Pt", "Pt", "Pt", "Pt", "Pt"], "positions_angstrom": [[-10.172, 2.935, 6.616], [-6.05, 1.974, 5.5], [-0.985, 3.722, 5.784], [-8.752, 4.314, 5.97], [-4.798, 0.796, 6.253], [-8.629, 1.864, 6.11], [-3.241, 5.202, 6.058], [-7.122, 3.183, 6.277], [-3.63, 2.246, 6.528], [-0.433, 0.994, 6.458], [-6.075, 4.71, 6.454], [-1.69, 5.083, 6.922], [-9.16, 0.308, 7.065], [-5.045, 0.899, 8.089], [-10.273, 4.433, 7.96], [-7.306, 3.223, 8.161], [-3.476, 2.324, 8.275], [-7.833, 0.509, 8.415], [-1.94, 3.429, 8.383], [-6.151, 4.905, 8.569], [-2.271, 0.665, 8.569], [-9.879, 2.006, 8.496], [-4.76, 3.627, 8.73], [-0.387, 3.238, 9.452], [-8.133, 2.206, 9.537], [-3.7, 1.905, 10.307], [-9.096, 3.488, 10.561], [-6.304, 4.753, 10.396], [-2.4, 0.518, 10.444], [-6.538, 2.05, 10.528], [-0.67, 4.925, 10.555], [-4.945, 3.204, 10.777], [-1.069, 2.199, 10.872], [-8.704, 1.029, 11.018], [-3.549, 4.622, 10.906], [-9.834, 5.134, 11.814], [-6.77, 0.429, 11.864], [-2.392, 0.711, 12.45], [-8.03, 4.538, 12.62], [-5.087, 3.536, 12.542], [-1.364, 2.17, 12.862], [-5.164, 0.726, 12.529], [-10.376, 3.635, 12.942], [-3.854, 4.9, 12.98], [-10.135, 1.102, 13.03], [-7.398, 1.871, 13.066], [-2.501, 3.526, 13.148], [-8.861, 2.578, 12.361], [-17.94, 7.458, 15.076], [-15.457, 6.157, 15.223], [-12.76, 6.297, 15.265], [-20.49, 6.164, 15.221], [-17.999, 10.19, 14.916], [-15.58, 8.888, 15.248], [-12.815, 9.03, 15.216], [-20.479, 8.902, 15.163], [-19.442, 7.642, 17.337], [-16.817, 7.599, 17.401], [-14.188, 7.602, 17.299], [-11.553, 7.644, 17.3], [-19.458, 4.91, 17.341], [-16.852, 4.885, 17.289], [-14.2, 4.87, 17.312], [-11.565, 4.9, 17.302], [-18.169, 6.261, 19.39], [-15.543, 6.261, 19.39], [-12.918, 6.261, 19.39], [-20.795, 6.261, 19.39], [-18.169, 8.983, 19.39], [-15.543, 8.983, 19.39], [-12.918, 8.983, 19.39], [-20.795, 8.983, 19.39], [-19.482, 7.622, 21.353], [-16.856, 7.622, 21.353], [-14.23, 7.622, 21.353], [-11.605, 7.622, 21.353], [-19.482, 4.9, 21.353], [-16.856, 4.9, 21.353], [-14.23, 4.9, 21.353], [-11.605, 4.9, 21.353]]}, "notes_on_the_results": {"warnings": ["The first layer's atoms have moved sideways against one another by 0.6 Å in rms, so that layer has turned or rearranged under the rest of the film, and the results are for that structure. In PET-MAD this placing takes 0.67 J/m² to part, against a median of 0.61 for all 16."]}, "run_times": ["search of a film's placings with PET-MAD (80 atoms): 111 s on 16 vCPUs (Intel Xeon).", "r²SCAN+rVV10 relaxation of a slab, 5 runs (32 to 80 atoms): 51 to 530 s each on 16 vCPUs (AMD EPYC, Intel Xeon).", "r²SCAN+rVV10 levels of a slab (80 atoms): 67 s on 16 vCPUs (AMD EPYC)."]}